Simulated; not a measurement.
{"formula": "K4Zr5O12", "space_group": "P-3m1", "property": "infrared spectrum", "method": {"name": "r²SCAN, from the harmonic vibrations at Γ and the Born charges", "program": "dft", "known_error": "In our tests of r²SCAN on 200 measured infrared and Raman lines of 41 crystals, half of the frequencies were within 1.6% and nine in ten within 7%, soft ones worst, but no intensity was compared with a measurement."}, "notes": ["By symmetry, the optical modes are 8A1g + 10Eg, seen in Raman spectra alone; 8A2u + 10Eu, seen in infrared spectra alone; and 2A1u + 2A2g, seen in neither.", "Only a few kinds of bond are examined in naming a mode's motion, so it may also stretch others.", "The lines are at their harmonic, transverse frequencies, and a negative one is imaginary. Stability away from Γ wasn't calculated. Intensities are areas, averaged over directions and for a mole of the formula as it's written. A relative one has the largest as 100, and is null where symmetry forbids the line. Brackets give the direction of the field that is absorbed. Only the main shares of the kinetic energy are given.", "The remaining notes are on the crystal's structure and ground state.", "The gap in r²SCAN is typically 20 to 30% too narrow, by our tests."], "caution": "Some of these results are doubtful; see the notes after them.", "values": {"infrared_active_lines": 18, "strongest_line_cm-1": null, "as_calculated_for_the_unstable_structure": {"strongest_line_cm-1": 457, "its_intensity_km_per_mol": 5368, "total_intensity_km_per_mol": 23855, "highest_polar_longitudinal_frequency_cm-1": 848, "lines": [{"frequency_cm-1": -39, "symmetry": "A2g", "relative_intensity": null, "raman_active": false, "kinetic_energy": "O 100%"}, {"frequency_cm-1": 92, "symmetry": "Eu (⊥ c)", "relative_intensity": 9, "raman_active": false, "kinetic_energy": "Zr 60%, O 20%, K 19%"}, {"frequency_cm-1": 96, "symmetry": "Eg", "relative_intensity": null, "raman_active": true, "kinetic_energy": "K 49%, O 31%, Zr 20%"}, {"frequency_cm-1": 104, "symmetry": "A2g", "relative_intensity": null, "raman_active": false, "kinetic_energy": "O 100%"}, {"frequency_cm-1": 113, "symmetry": "A1g", "relative_intensity": null, "raman_active": true, "kinetic_energy": "K 91%"}, {"frequency_cm-1": 118, "symmetry": "A2u (∥ c)", "relative_intensity": 3, "raman_active": false, "kinetic_energy": "K 91%"}, {"frequency_cm-1": 131, "symmetry": "A1u", "relative_intensity": null, "raman_active": false, "kinetic_energy": "O 100%"}, {"frequency_cm-1": 141, "symmetry": "Eu (⊥ c)", "relative_intensity": 0, "raman_active": false, "kinetic_energy": "K 86%"}, {"frequency_cm-1": 146, "symmetry": "Eg", "relative_intensity": null, "raman_active": true, "kinetic_energy": "K 94%"}, {"frequency_cm-1": 158, "symmetry": "Eu (⊥ c)", "relative_intensity": 3, "raman_active": false, "kinetic_energy": "K 67%, Zr 23%"}, {"frequency_cm-1": 163, "symmetry": "A2u (∥ c)", "relative_intensity": 5, "raman_active": false, "kinetic_energy": "K 56%, Zr 32%"}, {"frequency_cm-1": 166, "symmetry": "Eg", "relative_intensity": null, "raman_active": true, "kinetic_energy": "K 49%, O 44%"}, {"frequency_cm-1": 166, "symmetry": "A1u", "relative_intensity": null, "raman_active": false, "kinetic_energy": "O 100%"}, {"frequency_cm-1": 175, "symmetry": "Eg", "relative_intensity": null, "raman_active": true, "kinetic_energy": "O 83%"}, {"frequency_cm-1": 182, "symmetry": "A1g", "relative_intensity": null, "raman_active": true, "kinetic_energy": "Zr 90%"}, {"frequency_cm-1": 184, "symmetry": "A1g", "relative_intensity": null, "raman_active": true, "kinetic_energy": "K 95%"}, {"frequency_cm-1": 203, "symmetry": "A2u (∥ c)", "relative_intensity": 5, "raman_active": false, "kinetic_energy": "Zr 59%, K 27%"}, {"frequency_cm-1": 210, "symmetry": "Eu (⊥ c)", "relative_intensity": 34, "raman_active": false, "kinetic_energy": "O 82%"}, {"frequency_cm-1": 247, "symmetry": "Eg", "relative_intensity": null, "raman_active": true, "kinetic_energy": "Zr 55%, O 42%"}, {"frequency_cm-1": 250, "symmetry": "A1g", "relative_intensity": null, "raman_active": true, "kinetic_energy": "Zr 82%, O 16%"}, {"frequency_cm-1": 268, "symmetry": "Eu (⊥ c)", "relative_intensity": 1, "raman_active": false, "kinetic_energy": "O 73%, Zr 25%"}, {"frequency_cm-1": 271, "symmetry": "Eu (⊥ c)", "relative_intensity": 28, "raman_active": false, "kinetic_energy": "Zr 56%, O 43%"}, {"frequency_cm-1": 297, "symmetry": "A2u (∥ c)", "relative_intensity": 48, "raman_active": false, "kinetic_energy": "O 65%, Zr 31%"}, {"frequency_cm-1": 299, "symmetry": "Eg", "relative_intensity": null, "raman_active": true, "kinetic_energy": "Zr 85%"}, {"frequency_cm-1": 322, "symmetry": "Eu (⊥ c)", "relative_intensity": 44, "raman_active": false, "kinetic_energy": "O 68%, Zr 31%", "motion": "stretches Zr–O"}, {"frequency_cm-1": 338, "symmetry": "A2u (∥ c)", "relative_intensity": 11, "raman_active": false, "kinetic_energy": "Zr 85%"}, {"frequency_cm-1": 343, "symmetry": "Eg", "relative_intensity": null, "raman_active": true, "kinetic_energy": "O 91%"}, {"frequency_cm-1": 362, "symmetry": "Eu (⊥ c)", "relative_intensity": 7, "raman_active": false, "kinetic_energy": "O 86%"}, {"frequency_cm-1": 401, "symmetry": "A1g", "relative_intensity": null, "raman_active": true, "kinetic_energy": "O 87%"}, {"frequency_cm-1": 420, "symmetry": "Eg", "relative_intensity": null, "raman_active": true, "kinetic_energy": "O 98%", "motion": "stretches Zr–O"}, {"frequency_cm-1": 457, "symmetry": "Eu (⊥ c)", "relative_intensity": 100, "raman_active": false, "kinetic_energy": "O 92%", "motion": "stretches Zr–O"}, {"frequency_cm-1": 468, "symmetry": "A1g", "relative_intensity": null, "raman_active": true, "kinetic_energy": "O 99%", "motion": "stretches Zr–O"}, {"frequency_cm-1": 495, "symmetry": "A2u (∥ c)", "relative_intensity": 25, "raman_active": false, "kinetic_energy": "O 74%, Zr 26%", "motion": "stretches Zr–O"}, {"frequency_cm-1": 543, "symmetry": "Eg", "relative_intensity": null, "raman_active": true, "kinetic_energy": "O 96%", "motion": "stretches Zr–O"}, {"frequency_cm-1": 565, "symmetry": "Eu (⊥ c)", "relative_intensity": 89, "raman_active": false, "kinetic_energy": "O 92%", "motion": "stretches Zr–O"}, {"frequency_cm-1": 595, "symmetry": "Eg", "relative_intensity": null, "raman_active": true, "kinetic_energy": "O 94%", "motion": "stretches Zr–O"}, {"frequency_cm-1": 674, "symmetry": "A2u (∥ c)", "relative_intensity": 21, "raman_active": false, "kinetic_energy": "O 99%", "motion": "stretches Zr–O"}, {"frequency_cm-1": 684, "symmetry": "A1g", "relative_intensity": null, "raman_active": true, "kinetic_energy": "O 98%", "motion": "stretches Zr–O"}, {"frequency_cm-1": 812, "symmetry": "A2u (∥ c)", "relative_intensity": 11, "raman_active": false, "kinetic_energy": "O 94%", "motion": "stretches Zr–O"}, {"frequency_cm-1": 881, "symmetry": "A1g", "relative_intensity": null, "raman_active": true, "kinetic_energy": "O 97%", "motion": "stretches Zr–O"}]}}, "structure": {"cell": {"a": 5.829, "c": 10.462}, "sites": [["K", "2c", 0, 0, 0.3213], ["K", "2d", "1/3", "2/3", 0.1127], ["Zr", "1a", 0, 0, 0], ["Zr", "2d", "1/3", "2/3", 0.4759], ["Zr", "2d", "1/3", "2/3", 0.7836], ["O", "6i", 0.165, 0.835, 0.8785], ["O", "6i", 0.4905, 0.5095, 0.6226]], "relaxed_in": "r²SCAN", "starting_structure": "a measured one from the Crystallography Open Database"}, "ground_state": {"method": "r²SCAN", "program": "dft", "energy_above_hull_meV_per_atom": 0, "magnetic_order": "none"}, "notes_on_the_results": {"notes": ["The second strongest line, at 565 cm⁻¹, is 89% as strong as the strongest, so a small error could make them change places. No line or strength counts as a value, since the structure is unstable.", "The Born charges, as means over directions and each element's atoms, are 1.16 for K, 5.20 for Zr and −2.55 for O. A line's dipole needn't follow from the mean Born charges, since their principal values run from 3.94 to 6.44 for Zr and from −5.11 to −1.15 for O.", "An imaginary frequency means that in r²SCAN the crystal would distort along that vibration. Moving the atoms along the vibration at 39i cm⁻¹ would lower the space group to P-3."]}, "run_times": {"this_property": ["r²SCAN DFPT Γ-point phonons, permittivity and Born charges with their ground state (21 atoms, 36 k-points, further k-points of its own for the field's response): 5 s on one H100 GPU."]}}